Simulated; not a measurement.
{"formula": "Sc4BSeS2", "space_group": "I-4m2", "property": "plasma frequency and Fermi velocity", "method": {"name": "r²SCAN", "program": "The DFT code and BoltzTraP2 26.3.1", "known_error": "In our tests on 28 metals, its plasma frequencies missed the measured ones by 13% in the median and were mostly too high, most of all in the magnets Fe and FeSn, at 1.7 and 2.6 times the measured."}, "notes": ["BoltzTraP2 interpolated the bands from 153 irreducible k-points. The sums over the Fermi surface are at 300 K, without spin–orbit coupling. The plasma frequency is Drude's, unscreened. All electrons are taken to have one mean free path λ, which isn't calculated. Correlations that make electrons heavier are left out."], "values": {"plasma_frequency_eV": 3.41, "rms_fermi_velocity_1e5_m_per_s": 5.69, "resistivity_times_mean_free_path_1e-16_ohm_m2": 24.3, "lowest_plasma_frequency_eV": 2.92, "highest_plasma_frequency_eV": 3.64, "resistivity_times_mean_free_path_along_best_axis_1e-16_ohm_m2": 22.4, "resistivity_times_mean_free_path_along_worst_axis_1e-16_ohm_m2": 29.2}, "structure": {"cell": {"a": 5.208, "c": 10.54}, "sites": [["Sc", "4e", 0, 0, 0.2242], ["Sc", "4f", 0, 0.5, 0.5048], ["B", "2a", 0, 0, 0], ["Se", "2c", 0, 0.5, 0.25], ["S", "2b", 0, 0, 0.5], ["S", "2d", 0, 0.5, 0.75]], "relaxed_in": "r²SCAN", "starting_structure": "a calculated one from the Alexandria database"}, "ground_state": {"method": "r²SCAN", "program": "dft", "energy_above_hull_meV_per_atom": 83, "magnetic_order": "none"}, "notes_on_the_results": {"notes": ["The plasma frequency is 3.64 eV in the ab plane and 2.92 along c, with a root mean square of 3.41. On their own k-mesh, these sums have 0.25 states per eV and atom at the Fermi level.", "The resistivity times λ is 22.4 × 10⁻¹⁶ Ω m² in the ab plane and 29.2 along c, with a harmonic mean of 24.3."]}, "run_times": {"this_property": ["r²SCAN single point with band energies, 2 runs (8 atoms, 400 k-points): 15 s (bands at 66 k-points) and 23 s (bands at 153 k-points) on 4 vCPUs (AMD EPYC).", "r²SCAN single point with band energies (8 atoms, 400 k-points, bands at 320 k-points): 14 s on 16 vCPUs (AMD EPYC).", "BoltzTraP2, band interpolation and Boltzmann transport, 2 runs (8 atoms, 6 bands): 5 s (66 irreducible k-points) and 5 s (153 irreducible k-points) on 4 vCPUs (Intel Xeon).", "Together these used 6.9 vCPU-minutes."]}}